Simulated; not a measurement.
{"formula": "SnHPO3", "space_group": "Cc", "property": "refractive index and optical absorption", "method": {"name": "r²SCAN+rVV10 by independent particles, moved to HSE06's gap, without excitons, local fields, phonons or spin–orbit coupling", "program": "dft", "known_error": "In our tests on 54 crystals with direct gaps over 1.2 eV, it missed the refractive index measured below the gap by 3% on average, while Abbe numbers were about a quarter too high, and absorption near the edge was often only half the measured."}, "notes": ["Local fields would lower the index and the absorption most for light polarised perpendicular to its layers. In our tests on four layered semiconductors, that index less the one within the layers was 0.2 to 0.6 too high, so a large birefringence may be half the real one, and a small one many times too small or of the wrong sign.", "The remaining notes are on the crystal's structure and ground state.", "The gap in r²SCAN+rVV10 is typically 20 to 30% too narrow, by our tests."], "structure": {"cell": {"a": 7.053, "b": 12.112, "c": 4.649, "beta": 122.48}, "sites": [["Sn", "4a", 0, 0.1333, 0], ["H", "4a", 0.055, 0.44, 0.5662], ["P", "4a", 0.3983, 0.1381, 0.8413], ["O", "4a", 0.0363, 0.2803, 0.2772], ["O", "4a", 0.2231, 0.0745, 0.5239], ["O", "4a", 0.2953, 0.1937, 0.0248]], "relaxed_in": "r²SCAN+rVV10", "starting_structure": "a measured one from the Crystallography Open Database"}, "values": {"refractive_index_at_long_wavelengths": 1.87, "electronic_permittivity": 3.51, "refractive_index_at_589_nm": 1.92, "refractive_index_at_589_nm_by_polarisation": {"at 52° from a": 1.89, "along b": 1.94, "at 19° from c": 1.95}, "birefringence_at_long_wavelengths": 0.05, "birefringence_at_589_nm": 0.062, "abbe_number": 25, "onset_of_direct_absorption_at_1_per_μm_eV": 4.67, "onset_above_band_gap_eV": 0.26, "onset_of_direct_absorption_at_10_per_μm_eV": 5.02, "direct_absorption_at_589_nm_per_μm": 0, "efficiency_of_an_ideal_solar_cell_0.5_μm_thick_by_direct_absorption_percent": 0.0}, "ground_state": {"method": "r²SCAN+rVV10", "program": "dft", "energy_above_hull_meV_per_atom": 6, "magnetic_order": "none"}, "notes_on_the_results": {"notes": ["Every transition is moved up by 0.61 eV, which makes the least direct gap 4.64 eV, as in HSE06. The band gap in HSE06 is 4.41 eV, and without phonons nothing is absorbed between the two.", "The transition across r²SCAN+rVV10's least direct gap, at Γ, is allowed: its Kane energy 2|p|²/m is 1.90 eV, as a mean over polarisations.", "Some polarisation reaches 1 per μm at 4.64 eV, and at 5.03 eV all of them do, a spread of 0.39 eV. The first polarisation lies along b and the last at 22° from a, 90° apart.", "Up to 12 eV, the mean ε₂, smoothed, has peaks of 5.2 at 5.5 eV, 4.3 at 7.0 eV and 3.2 at 8.6 eV.", "The onsets share the error of HSE06's gap. In our tests on crystals other than halides to which it gave 4 to 6 eV, HSE06 missed 14 measured band gaps by 0.4 eV on average, nearly always too narrow, and 28 edges of absorption by as much, either way."]}, "run_times": {"this_property": ["HSE06 single point with band energies (12 atoms, 36 k-points, bands at 7 k-points): 21 s on 16 vCPUs (AMD EPYC).", "r²SCAN+rVV10 single point with independent-particle optics, 2 runs (12 atoms, 90 k-points): 33 s (1 k-point for the optics, 22 empty bands) and 8.0 min (37 empty bands) on 4 vCPUs (AMD EPYC).", "Together these used 40 vCPU-minutes."]}}